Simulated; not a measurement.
{"formula": "Fr5USe5", "space_group": "C2/m", "property": "electric field gradients and quadrupole couplings", "method": {"name": "r²SCAN+rVV10", "program": "dft", "known_error": "In our tests on 74 crystals, none a known magnet or with a U, 83 quadrupole couplings lay typically 10% from the measured ones, but small ones can be far off, and in four salts with nearly degenerate d orbitals Fe's Mössbauer splittings were mostly 1.6 to 3 times too large."}, "notes": ["The gradients are for atoms at rest. Vzz is the tensor's principal value of largest size. A site's number counts its element's sites in the structure's order.", "Spin–orbit coupling is left out, which can move the gradients at and beside U. In our tests it moved some heavy elements' by next to nothing, and Bi's in Bi₂Se₃ by over half.", "We haven't compared a gradient at Fr1, Fr2 and Fr3 with measurement, so the known error doesn't cover it.", "The gradients are those of the magnetic state, whose order, uneven filling of the orbitals or slight distortion can give a site a gradient or an asymmetry that the structure's symmetry forbids. Where it makes a site's atoms differ, the largest is given.", "The remaining notes are on the crystal's structure and ground state.", "Nearly all the compounds of Fr from which the hull is built are copies of like elements' compounds, so a missing competing phase is likelier than usual.", "A partly filled 5f shell has several states in r²SCAN, and a calculation can end in one that is up to 0.1 eV per atom above the lowest, with another gap and another ranking of the magnetic orders.", "The ground state's moments on uranium are the spins alone, without the orbital moments that spin–orbit coupling brings. The real moments on uranium, and their order, may be quite different, or they may vanish.", "r²SCAN puts the filled 5f levels of uranium too high and the empty ones too low, so the real gap may be much wider than r²SCAN's.", "With spin–orbit coupling a gap in r²SCAN+rVV10 is usually too narrow, so it needn't be nearer the real one than the gap without.", "r²SCAN+rVV10 can choose the wrong magnetic order, or give one to a crystal that really has none."], "caution": "The crystal's structure or ground state is in some doubt; see the notes after the results.", "structure": {"cell": {"a": 17.427, "b": 6.079, "c": 9.674, "beta": 117.18}, "sites": [["Fr", "2a", 0, 0, 0], ["Fr", "4i", 0.2841, 0, 0.2289], ["Fr", "4i", 0.3611, 0, 0.7197], ["U", "2c", 0, 0, 0.5], ["Se", "2d", 0, 0.5, 0.5], ["Se", "4i", 0.1371, 0, 0.433], ["Se", "4i", 0.1205, 0, 0.8052]], "relaxed_in": "r²SCAN+rVV10", "starting_structure": "a guess, made by putting other elements into another crystal's structure, with its cell estimated from like compounds, by learned potentials and a fit to DFT's volumes"}, "values": {"sites": {"Fr1": {"Vzz_1e21_V_per_m2": -55.2, "asymmetry": 0.72, "Vzz_axis": "at 16° to its shortest bond (to Se)"}, "Fr2": {"Vzz_1e21_V_per_m2": 9.69, "asymmetry": 0.26, "Vzz_axis": "towards a neighbouring Se"}, "Fr3": {"Vzz_1e21_V_per_m2": 21.4, "asymmetry": 0.51, "Vzz_axis": "at 69° to its shortest bond (to Se)"}, "U": {"Vzz_1e21_V_per_m2": null}, "Se1": {"Vzz_1e21_V_per_m2": 9.89, "asymmetry": 0.67}, "Se2": {"Vzz_1e21_V_per_m2": 2.39, "asymmetry": 0.66}, "Se3": {"Vzz_1e21_V_per_m2": -3.74, "asymmetry": 0.31}}}, "ground_state": {"method": "r²SCAN+rVV10", "program": "dft", "energy_above_hull_meV_per_atom": 37, "magnetic_order": "antiferromagnetic"}, "notes_on_the_results": {"notes": ["In 10²¹ V/m², Vzz comes out as +37.6 (asymmetry 0.33) at U. That isn't given as a value, since the f shell may be partly filled, and this calculation can't be relied on for which of its orbitals are filled.", "The remaining notes are on the crystal's structure and ground state.", "The crystal's relaxation moved far from the starting structure.", "The ground state's band edges weren't searched for again with spin–orbit coupling, so its gap with that may be too wide."]}, "run_times": {"this_property": ["r²SCAN+rVV10 single point with electric field gradients (22 atoms, 48 k-points, spin-polarised): 3.1 min on 16 vCPUs (Intel Xeon)."]}}